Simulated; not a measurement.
{"formula": "AgMnInTe3", "space_group": "Cm", "property": "refractive index and optical absorption", "method": {"name": "r²SCAN+rVV10 by independent particles, moved to HSE06's gap, without excitons, local fields, phonons or spin–orbit coupling", "program": "dft", "known_error": "We have no test on magnets, and in our tests on 54 other crystals with direct gaps over 1.2 eV, it missed the refractive index measured below the gap by 3% on average."}, "notes": ["In a magnet one shift for all transitions is crude, and those within an ion's own shell, which colour many such crystals, are missing. If p, d or f levels of Te form a band edge, spin–orbit coupling mixes them, which can shrink the spread between polarisations.", "Spin–orbit coupling, which is left out, narrows the band gap by an estimated 0.06 eV, and may move the onsets by as much.", "The onsets share the error of HSE06's gap. In our tests on eight chalcogenides of divalent manganese, HSE06 missed the measured gap by 0.3 eV on average, and was about 1 eV too narrow in the one oxide.", "The remaining notes are on the crystal's structure and ground state.", "Without a U, the gap in r²SCAN+rVV10 of a compound with moments on an open d shell can be several times too narrow.", "r²SCAN+rVV10 can choose the wrong magnetic order, or give one to a crystal that really has none."], "caution": "Some of these results are doubtful; see the notes after them.", "values": {"refractive_index_at_long_wavelengths": 2.86, "electronic_permittivity": 8.16, "refractive_index_at_589_nm": 3.35, "refractive_index_at_589_nm_by_polarisation": {"along b": 2.95, "at 23° from a": 3.52, "at 48° from c": 3.56}, "birefringence_at_long_wavelengths": 0.056, "birefringence_at_589_nm": 0.612, "abbe_number": null, "onset_of_direct_absorption_at_1_per_μm_eV": 1.52, "onset_above_band_gap_eV": 0.17, "onset_of_direct_absorption_at_10_per_μm_eV": 2.11, "direct_absorption_at_589_nm_per_μm": 9.7, "efficiency_of_an_ideal_solar_cell_0.5_μm_thick_by_direct_absorption_percent": 29.2}, "structure": {"cell": {"a": 14.939, "b": 4.511, "c": 6.404, "beta": 115.21}, "sites": [["Ag", "2a", 0, 0, 0], ["Mn", "2a", 0.3362, 0, 0.3369], ["In", "2a", 0.6657, 0, 0.6827], ["Te", "2a", 0.17, 0, 0.4168], ["Te", "2a", 0.4946, 0, 0.7472], ["Te", "2a", 0.8357, 0, 0.1008]], "relaxed_in": "r²SCAN+rVV10", "starting_structure": "a calculated one, made by putting other elements into a structure from the Materials Project or the Crystallography Open Database and relaxing it with the learned potential PET-OMat"}, "ground_state": {"method": "r²SCAN+rVV10", "program": "dft", "energy_above_hull_meV_per_atom": 21, "magnetic_order": "antiferromagnetic"}, "notes_on_the_results": {"notes": ["Every transition is moved up by 0.42 eV, which makes the least direct gap 1.36 eV, as in HSE06. That is also its band gap, to within 0.02 eV.", "The transition across r²SCAN+rVV10's least direct gap is allowed: its Kane energy 2|p|²/m is 1.31 eV, as a mean over polarisations.", "Some polarisation reaches 1 per μm at 1.39 eV, and at 1.65 eV all of them do, a spread of 0.26 eV. The first polarisation lies along b and the last along c, 88° apart.", "Up to 8 eV, the mean ε₂, smoothed, has peaks of 9.1 at 3.7 eV and 8.9 at 5.7 eV.", "Light of 589 nm lies above the direct gap, so the index there is the real part of a complex one, which we haven't tested and which can change fast with the wavelength. The mean index rises by 0.0932 from 656 to 486 nm, for an Abbe number of 25.2, which doesn't count, since the crystal absorbs at or near those wavelengths.", "Sunlight (AM1.5G) offers 34.7 mA/cm² above the band gap of 1.35 eV, of which a film 500 nm thick on a mirror, with no reflection at its front, absorbs 30.2. With only the radiative loss of a perfect absorber with that gap, a film's efficiency would be 29.2%."]}, "run_times": {"this_property": ["HSE06 single point with band energies (12 atoms, 24 k-points, bands at 5 k-points, spin-polarised): 2.4 min on 16 vCPUs (AMD EPYC).", "PBEsol+U single point (12 atoms, 8 k-points, spin-polarised): 11 s on 4 vCPUs (AMD EPYC).", "HSE06 single point (12 atoms, 24 k-points, spin-polarised): 8.5 min on 16 vCPUs (AMD EPYC).", "r²SCAN+rVV10 single point with independent-particle optics, 2 runs (12 atoms, 100 k-points, spin-polarised): 2.4 min (1 k-point for the optics, 30 empty bands) and 43 min (78 empty bands) on 16 vCPUs (AMD EPYC).", "Together these used 15 vCPU-hours."]}}